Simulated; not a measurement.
{"material": "amorphous Al₀.₆Er₀.₄O₁.₅ on Si", "family": "amorphous insulators on silicon, germanium and other cubic channels", "design": {"channel": "Si", "host": "Al", "guest": "Er", "share": 0.4, "nitrogen": 0}, "what": "one periodic stack of amorphous Al₀.₆Er₀.₄O₁.₅ and Si(001), with two interfaces", "formula": "Al30Er20O91Si88", "method": "A stack is periodic, with two abrupt interfaces on Si(001), and has no native oxide, interlayer, hydrogen or fixed charge. The insulator has just enough extra anions to take the electrons of the faces' cut bonds. The insulator was melted and quenched between the faces by the learned potential PET-MAD, with every mass set to 25 u, under restraints that keep the channel whole, its back bonds free of anions, the anions apart and the film unpolarised. Then r²SCAN relaxed it for up to about eight steps at one k-point, with the channel's inner planes held, and lined up the two sides by the potentials at their atoms. The insulator's edges are medians over 6 cells of the glass alone, which PET-MAD quenched and r²SCAN relaxed. They are from PBE0 with 1/ε∞ of exact exchange, in one snapshot of PET-MAD's zero-point and 300 K vibrations. The channel's edges are HSE06's at r²SCAN's lattice, with the valence edge raised as spin–orbit coupling raises r²SCAN's. The code is our DFT code, but for the channel's lattice and spin–orbit shift and the glass's ε∞, which are VASP's.", "check_against_measurements": {"summary": "This method failed its check, against internal photoemission from one group on 12 channels and photoemission from seven groups on silicon. Between channels, a change in the insulator's conduction edge over the channel's valence edge was 0.68 eV off (root mean square), where 0.5 was allowed and predicting no change gives 0.70. A change of insulator was 0.69 eV off for electrons, against 0.64, and 0.87 for holes, against 0.92. Without silica, both were about twice as far off as predicting no change. Against internal photoemission, the conduction edges of insulators other than silica lay 0.5 eV too low on silicon, on average, and 0.5 eV too high on germanium. Barriers for holes were 0.7 eV too high on average, and Al₂O₃'s and HfO₂'s on silicon 0.9 to 2.3 eV too high. Nine of the alloy channels weren't compared, SiGe among them. The channel's gap, which the barrier for electrons subtracts, is unchecked, as are the density, the permittivity and the bonds.", "properties": {}}, "known_limit": "Where our DFT code holds a lanthanide's 4f shell in the core, it uses pslibrary's PAW files with an added f projector. That projector was set by agreement with VASP, so a repeat in VASP isn't wholly independent.", "caveats": ["The potential feels no long-range field, and it sets where the ions near the interface end up, and so the interface's dipole. Melting eight pairs again in r²SCAN moved their mean barriers by up to 0.7 eV, and the standard errors leave that out.", "A stack has a gap if r²SCAN gives it over 0.3 eV at its one k-point. The others are averaged in, and the mean is unsound if they are the majority.", "The learned potential treated Er as Y. DFT has Er with its 4f shell in the core, so the edges leave out any 4f levels.", "By our own rule, a cell is partly crystallised if its cations' strongest Bragg peak is over half a perfect crystal's. Glassy ones have 0.15 to 0.4 of it, and some lie between.", "The hybrid's gaps of these glasses can miss those of real films by about 2 eV either way. Silica's is 9.9 eV against a measured 8.9 (Afanas'ev and Stesmans, 2000)."], "why_null": "On silicon, melts by this potential put the conduction edges of Al₂O₃, AlN and ZrO₂ 0.9 to 1.7 eV below those from internal photoemission, so such melts' barriers are left null where the cations are mostly Al or mostly Zr.", "against_photoemission": "This very pair wasn't compared. In the check's Al₂O₃ on Si, the insulator's conduction edge over the channel's valence edge is 1.37 eV below the median of 4 series of measurements (whose values span 0.6 eV), and the barrier for holes is 1.87 eV above the median of 6 series of measurements (whose values span 1.0 eV). This design may miss by another amount.", "this_stack": {"electron_barrier_ev": null, "hole_barrier_ev": null, "r2scan_gap_at_one_k_point_ev": 1.263}, "mean_of_all_stacks": {"electron_barrier_ev": null, "hole_barrier_ev": null, "percent_with_a_gap": 90.0}, "partly_crystallised": false, "strongest_bragg_peak_of_the_cations": 0.158, "mean_atom_of_the_channel_faces": {"bonds_to_insulator_anions": 2.0, "bonds_to_insulator_cations": 0.0, "bonds_along_the_face": 0.0, "share_with_under_four_bonds": 0.0}, "largest_force_left_ev_angstrom": 0.074, "quench_ps": 13.8, "structure_from_learned_potential": {"lattice_angstrom": [[10.88, 0.0, 0.0], [0.0, 10.88, 0.0], [0.0, 0.0, 31.483]], "sites_fractional": [["Si", 0.9786, 0.9781, 0.431], ["Si", 0.2701, 0.2752, 0.4303], ["Si", 0.0074, 0.4983, 0.424], ["Si", 0.2113, 0.7042, 0.44], ["Si", 0.5025, 0.004, 0.4302], ["Si", 0.8007, 0.2966, 0.4395], ["Si", 0.4771, 0.4877, 0.4291], ["Si", 0.7674, 0.7768, 0.4367], ["Si", 0.131, 0.3723, 0.3835], ["Si", 0.3746, 0.1263, 0.3888], ["Si", 0.1189, 0.8594, 0.3925], ["Si", 0.3652, 0.6286, 0.3898], ["Si", 0.6335, 0.3759, 0.3937], ["Si", 0.8756, 0.1324, 0.3924], ["Si", 0.63, 0.8789, 0.3892], ["Si", 0.8727, 0.6334, 0.3905], ["Si", 0.9993, 0.2459, 0.345], ["Si", 0.2456, 0.9955, 0.3484], ["Si", 0.9984, 0.7487, 0.345], ["Si", 0.2526, 0.5036, 0.3435], ["Si", 0.5051, 0.252, 0.3472], ["Si", 0.753, 0.006, 0.3465], ["Si", 0.5001, 0.7515, 0.3474], ["Si", 0.7485, 0.5029, 0.3474], ["Si", 0.125, 0.125, 0.3024], ["Si", 0.375, 0.375, 0.3024], ["Si", 0.125, 0.625, 0.3024], ["Si", 0.375, 0.875, 0.3024], ["Si", 0.625, 0.125, 0.3024], ["Si", 0.875, 0.375, 0.3024], ["Si", 0.625, 0.625, 0.3024], ["Si", 0.875, 0.875, 0.3024], ["Si", 0.0, 0.0, 0.2592], ["Si", 0.25, 0.25, 0.2592], ["Si", 0.0, 0.5, 0.2592], ["Si", 0.25, 0.75, 0.2592], ["Si", 0.5, 0.0, 0.2592], ["Si", 0.75, 0.25, 0.2592], ["Si", 0.5, 0.5, 0.2592], ["Si", 0.75, 0.75, 0.2592], ["Si", 0.125, 0.375, 0.216], ["Si", 0.375, 0.125, 0.216], ["Si", 0.125, 0.875, 0.216], ["Si", 0.375, 0.625, 0.216], ["Si", 0.625, 0.375, 0.216], ["Si", 0.875, 0.125, 0.216], ["Si", 0.625, 0.875, 0.216], ["Si", 0.875, 0.625, 0.216], ["Si", 0.0, 0.25, 0.1728], ["Si", 0.25, 0.0, 0.1728], ["Si", 0.0, 0.75, 0.1728], ["Si", 0.25, 0.5, 0.1728], ["Si", 0.5, 0.25, 0.1728], ["Si", 0.75, 0.0, 0.1728], ["Si", 0.5, 0.75, 0.1728], ["Si", 0.75, 0.5, 0.1728], ["Si", 0.125, 0.125, 0.1296], ["Si", 0.375, 0.375, 0.1296], ["Si", 0.125, 0.625, 0.1296], ["Si", 0.375, 0.875, 0.1296], ["Si", 0.625, 0.125, 0.1296], ["Si", 0.875, 0.375, 0.1296], ["Si", 0.625, 0.625, 0.1296], ["Si", 0.875, 0.875, 0.1296], ["Si", 0.0005, 0.0028, 0.0847], ["Si", 0.2468, 0.2524, 0.0857], ["Si", 0.9966, 0.5073, 0.0865], ["Si", 0.2512, 0.7482, 0.0851], ["Si", 0.4995, 0.0048, 0.0864], ["Si", 0.7498, 0.2469, 0.0851], ["Si", 0.503, 0.5, 0.085], ["Si", 0.7517, 0.7447, 0.0876], ["Si", 0.1236, 0.3869, 0.0442], ["Si", 0.3775, 0.1329, 0.0419], ["Si", 0.1211, 0.8698, 0.0419], ["Si", 0.3813, 0.6268, 0.0403], ["Si", 0.6252, 0.371, 0.0413], ["Si", 0.8803, 0.132, 0.0394], ["Si", 0.6335, 0.8769, 0.0473], ["Si", 0.8689, 0.6244, 0.0407], ["Si", 0.9838, 0.2898, 0.9989], ["Si", 0.2715, 0.9811, 0.005], ["Si", 0.9755, 0.7653, 0.9969], ["Si", 0.2663, 0.4867, 0.9987], ["Si", 0.4768, 0.2783, 0.9953], ["Si", 0.7731, 0.9765, 0.0024], ["Si", 0.4955, 0.7785, 0.0016], ["Si", 0.7615, 0.4791, 0.9968], ["O", 0.3361, 0.9906, 0.5342], ["Al", 0.4615, 0.0654, 0.6761], ["Er", 0.9108, 0.0884, 0.7046], ["Al", 0.4034, 0.932, 0.7531], ["O", 0.5675, 0.5003, 0.696], ["O", 0.5632, 0.3973, 0.8702], ["O", 0.212, 0.1325, 0.7837], ["O", 0.2462, 0.8753, 0.7462], ["Al", 0.7626, 0.3006, 0.7816], ["Al", 0.2142, 0.4075, 0.678], ["O", 0.4883, 0.622, 0.6185], ["O", 0.5791, 0.0996, 0.4585], ["O", 0.7291, 0.5102, 0.6332], ["O", 0.5308, 0.2557, 0.5332], ["O", 0.8789, 0.8782, 0.985], ["Al", 0.4634, 0.4578, 0.8296], ["O", 0.8463, 0.2947, 0.6705], ["O", 0.4974, 0.3717, 0.6081], ["O", 0.024, 0.9271, 0.8842], ["O", 0.0161, 0.998, 0.7592], ["O", 0.1027, 0.4969, 0.5627], ["O", 0.5165, 0.2434, 0.9479], ["O", 0.2599, 0.5131, 0.6379], ["O", 0.9448, 0.3183, 0.5845], ["Er", 0.8514, 0.7677, 0.6386], ["O", 0.9923, 0.9744, 0.5507], ["Al", 0.132, 0.6326, 0.9211], ["O", 0.6552, 0.1676, 0.8792], ["O", 0.5424, 0.7706, 0.9493], ["Al", 0.6353, 0.8987, 0.9254], ["O", 0.3505, 0.3735, 0.8011], ["O", 0.4198, 0.7867, 0.7868], ["Al", 0.806, 0.1966, 0.8681], ["O", 0.5206, 0.9216, 0.7111], ["Er", 0.4651, 0.8111, 0.5988], ["O", 0.1068, 0.3898, 0.8008], ["Al", 0.6278, 0.5395, 0.7455], ["O", 0.1296, 0.7736, 0.8142], ["O", 0.0326, 0.8403, 0.6306], ["O", 0.8944, 0.123, 0.9076], ["O", 0.5547, 0.1829, 0.6974], ["O", 0.6513, 0.7474, 0.6621], ["O", 0.0226, 0.7004, 0.9543], ["O", 0.1173, 0.5771, 0.4535], ["O", 0.2076, 0.2506, 0.4765], ["O", 0.3953, 0.1991, 0.8656], ["Al", 0.2579, 0.745, 0.7798], ["Er", 0.2339, 0.4366, 0.5104], ["O", 0.1431, 0.3027, 0.6418], ["O", 0.8708, 0.8828, 0.454], ["O", 0.6112, 0.676, 0.8571], ["Al", 0.7444, 0.7641, 0.8511], ["O", 0.1666, 0.0691, 0.6006], ["O", 0.3812, 0.8775, 0.9908], ["O", 0.1155, 0.0946, 0.6936], ["O", 0.8798, 0.2227, 0.7534], ["Al", 0.2261, 0.4318, 0.7618], ["Er", 0.3596, 0.8946, 0.9166], ["Al", 0.5954, 0.6458, 0.509], ["O", 0.7126, 0.1918, 0.6091], ["O", 0.4277, 0.0416, 0.7964], ["O", 0.2227, 0.5366, 0.9529], ["O", 0.5359, 0.5498, 0.7912], ["Al", 0.8764, 0.9777, 0.8819], ["Er", 0.9195, 0.4837, 0.702], ["O", 0.9116, 0.4019, 0.4491], ["Er", 0.6387, 0.3234, 0.6606], ["Al", 0.1787, 0.0266, 0.7403], ["Al", 0.5382, 0.4073, 0.5526], ["Al", 0.8686, 0.224, 0.6208], ["Al", 0.5259, 0.2517, 0.8928], ["O", 0.7183, 0.7329, 0.4845], ["O", 0.7563, 0.9061, 0.6], ["O", 0.7535, 0.4409, 0.7517], ["Al", 0.3916, 0.5004, 0.6067], ["O", 0.8757, 0.7052, 0.569], ["O", 0.5234, 0.5594, 0.4705], ["O", 0.3157, 0.3603, 0.7183], ["O", 0.2393, 0.0177, 0.9558], ["O", 0.9423, 0.6511, 0.7457], ["O", 0.6853, 0.53, 0.9567], ["Al", 0.1462, 0.8507, 0.8618], ["O", 0.3743, 0.5299, 0.8696], ["O", 0.3733, 0.386, 0.9868], ["O", 0.4241, 0.9029, 0.4555], ["O", 0.6746, 0.8508, 0.8085], ["O", 0.105, 0.4452, 0.7164], ["O", 0.218, 0.2749, 0.5573], ["Al", 0.652, 0.8283, 0.7102], ["Al", 0.6074, 0.596, 0.6533], ["Al", 0.6725, 0.0411, 0.5947], ["O", 0.8727, 0.3831, 0.9831], ["O", 0.6525, 0.5216, 0.5429], ["O", 0.9614, 0.5843, 0.6419], ["Al", 0.1041, 0.35, 0.589], ["O", 0.1503, 0.1991, 0.8606], ["O", 0.7676, 0.8624, 0.895], ["Er", 0.8264, 0.876, 0.5341], ["O", 0.5294, 0.9446, 0.8874], ["O", 0.5229, 0.0135, 0.6194], ["O", 0.881, 0.7175, 0.83], ["O", 0.6767, 0.0392, 0.5383], ["Er", 0.8503, 0.513, 0.5787], ["O", 0.3474, 0.061, 0.7192], ["O", 0.2848, 0.7731, 0.5952], ["O", 0.6206, 0.2248, 0.7875], ["O", 0.3524, 0.1548, 0.6447], ["O", 0.3901, 0.4853, 0.5496], ["O", 0.0568, 0.0377, 0.468], ["O", 0.2271, 0.5911, 0.7735], ["Er", 0.2199, 0.3945, 0.8628], ["Er", 0.1493, 0.0861, 0.5234], ["Er", 0.0288, 0.5859, 0.8094], ["O", 0.7991, 0.9005, 0.7103], ["Er", 0.1289, 0.6665, 0.6076], ["O", 0.8313, 0.0535, 0.8342], ["Al", 0.3743, 0.8522, 0.5044], ["O", 0.7583, 0.2553, 0.4864], ["O", 0.8486, 0.3071, 0.8313], ["O", 0.2195, 0.7589, 0.9009], ["Al", 0.563, 0.7181, 0.8002], ["Er", 0.8967, 0.8296, 0.7701], ["O", 0.6843, 0.0039, 0.9622], ["O", 0.498, 0.7657, 0.5307], ["Er", 0.5437, 0.5648, 0.9104], ["O", 0.647, 0.7035, 0.7474], ["Al", 0.031, 0.9815, 0.6049], ["Al", 0.6377, 0.1624, 0.5044], ["Er", 0.4335, 0.2242, 0.7548], ["Er", 0.6076, 0.0411, 0.8277], ["Er", 0.0199, 0.193, 0.8021], ["Al", 0.1926, 0.1468, 0.6489], ["O", 0.9325, 0.0821, 0.6331], ["O", 0.0706, 0.2511, 0.9602], ["O", 0.0916, 0.5452, 0.876], ["O", 0.3657, 0.3912, 0.447], ["Al", 0.293, 0.1088, 0.8342], ["O", 0.2562, 0.9715, 0.8622], ["Er", 0.0964, 0.106, 0.9173], ["Er", 0.3919, 0.1521, 0.5775], ["O", 0.2576, 0.7465, 0.487]]}, "structure_after_r2scan": {"lattice_angstrom": [[10.88, 0.0, 0.0], [0.0, 10.88, 0.0], [0.0, 0.0, 31.483]], "sites_fractional": [["Si", 0.9787, 0.9748, 0.4315], ["Si", 0.2664, 0.2734, 0.4307], ["Si", 0.0047, 0.496, 0.4241], ["Si", 0.2088, 0.6985, 0.4399], ["Si", 0.4986, 0.0009, 0.4309], ["Si", 0.7974, 0.294, 0.4393], ["Si", 0.4747, 0.4846, 0.4296], ["Si", 0.7672, 0.7756, 0.4371], ["Si", 0.1288, 0.3708, 0.3838], ["Si", 0.3718, 0.1244, 0.3895], ["Si", 0.1173, 0.8558, 0.3928], ["Si", 0.3639, 0.6252, 0.39], ["Si", 0.6315, 0.3741, 0.3941], ["Si", 0.8754, 0.1307, 0.3931], ["Si", 0.6285, 0.8777, 0.39], ["Si", 0.871, 0.6322, 0.3908], ["Si", 0.9981, 0.2443, 0.345], ["Si", 0.244, 0.9939, 0.3482], ["Si", 0.997, 0.7471, 0.3448], ["Si", 0.2509, 0.5017, 0.3435], ["Si", 0.5033, 0.2501, 0.3474], ["Si", 0.7522, 0.0045, 0.3468], ["Si", 0.499, 0.7503, 0.3475], ["Si", 0.7469, 0.5013, 0.3474], ["Si", 0.125, 0.125, 0.3024], ["Si", 0.375, 0.375, 0.3024], ["Si", 0.125, 0.625, 0.3024], ["Si", 0.375, 0.875, 0.3024], ["Si", 0.625, 0.125, 0.3024], ["Si", 0.875, 0.375, 0.3024], ["Si", 0.625, 0.625, 0.3024], ["Si", 0.875, 0.875, 0.3024], ["Si", 0.0, 0.0, 0.2592], ["Si", 0.25, 0.25, 0.2592], ["Si", 0.0, 0.5, 0.2592], ["Si", 0.25, 0.75, 0.2592], ["Si", 0.5, 0.0, 0.2592], ["Si", 0.75, 0.25, 0.2592], ["Si", 0.5, 0.5, 0.2592], ["Si", 0.75, 0.75, 0.2592], ["Si", 0.125, 0.375, 0.216], ["Si", 0.375, 0.125, 0.216], ["Si", 0.125, 0.875, 0.216], ["Si", 0.375, 0.625, 0.216], ["Si", 0.625, 0.375, 0.216], ["Si", 0.875, 0.125, 0.216], ["Si", 0.625, 0.875, 0.216], ["Si", 0.875, 0.625, 0.216], ["Si", 0.0, 0.25, 0.1728], ["Si", 0.25, 0.0, 0.1728], ["Si", 0.0, 0.75, 0.1728], ["Si", 0.25, 0.5, 0.1728], ["Si", 0.5, 0.25, 0.1728], ["Si", 0.75, 0.0, 0.1728], ["Si", 0.5, 0.75, 0.1728], ["Si", 0.75, 0.5, 0.1728], ["Si", 0.125, 0.125, 0.1296], ["Si", 0.375, 0.375, 0.1296], ["Si", 0.125, 0.625, 0.1296], ["Si", 0.375, 0.875, 0.1296], ["Si", 0.625, 0.125, 0.1296], ["Si", 0.875, 0.375, 0.1296], ["Si", 0.625, 0.625, 0.1296], ["Si", 0.875, 0.875, 0.1296], ["Si", 0.0003, 0.0024, 0.0847], ["Si", 0.2472, 0.2522, 0.0856], ["Si", 0.9976, 0.5059, 0.0861], ["Si", 0.2516, 0.7488, 0.0852], ["Si", 0.4997, 0.0039, 0.0862], ["Si", 0.7504, 0.2464, 0.0851], ["Si", 0.5033, 0.4994, 0.0851], ["Si", 0.752, 0.744, 0.0873], ["Si", 0.1245, 0.3852, 0.0435], ["Si", 0.3772, 0.1319, 0.0415], ["Si", 0.1214, 0.8695, 0.0417], ["Si", 0.3814, 0.6266, 0.0405], ["Si", 0.6255, 0.3703, 0.0415], ["Si", 0.8799, 0.1308, 0.0389], ["Si", 0.633, 0.8759, 0.047], ["Si", 0.8692, 0.6229, 0.0402], ["Si", 0.9842, 0.2882, 0.9983], ["Si", 0.2707, 0.9808, 0.0044], ["Si", 0.9777, 0.7633, 0.997], ["Si", 0.2688, 0.4859, 0.9989], ["Si", 0.478, 0.2769, 0.996], ["Si", 0.7737, 0.9737, 0.0022], ["Si", 0.4942, 0.7779, 0.0015], ["Si", 0.7611, 0.4772, 0.9967], ["O", 0.3324, 0.9835, 0.5344], ["Al", 0.4654, 0.06, 0.6756], ["Er", 0.9173, 0.0804, 0.7064], ["Al", 0.41, 0.927, 0.7531], ["O", 0.5798, 0.4921, 0.6971], ["O", 0.5681, 0.394, 0.8711], ["O", 0.2174, 0.1301, 0.7838], ["O", 0.2519, 0.871, 0.7464], ["Al", 0.7693, 0.2932, 0.7818], ["Al", 0.2173, 0.4016, 0.6782], ["O", 0.4909, 0.6235, 0.6215], ["O", 0.5705, 0.0952, 0.4611], ["O", 0.7305, 0.5014, 0.6313], ["O", 0.5314, 0.2459, 0.5369], ["O", 0.8807, 0.8763, 0.985], ["Al", 0.4671, 0.4495, 0.83], ["O", 0.8487, 0.2928, 0.6718], ["O", 0.5037, 0.3734, 0.611], ["O", 0.029, 0.9255, 0.8836], ["O", 0.0226, 0.994, 0.7602], ["O", 0.1084, 0.4905, 0.5632], ["O", 0.5185, 0.2401, 0.9486], ["O", 0.2617, 0.5104, 0.6389], ["O", 0.9463, 0.3145, 0.586], ["Er", 0.8555, 0.7578, 0.6352], ["O", 0.991, 0.97, 0.5507], ["Al", 0.1365, 0.6314, 0.921], ["O", 0.6573, 0.1631, 0.879], ["O", 0.5405, 0.7666, 0.9492], ["Al", 0.6362, 0.8924, 0.925], ["O", 0.3534, 0.3676, 0.8008], ["O", 0.4236, 0.7807, 0.7869], ["Al", 0.8092, 0.1876, 0.8682], ["O", 0.527, 0.9145, 0.7111], ["Er", 0.4624, 0.8045, 0.5971], ["O", 0.1092, 0.3873, 0.801], ["Al", 0.6366, 0.5328, 0.747], ["O", 0.1336, 0.7701, 0.814], ["O", 0.0354, 0.8313, 0.629], ["O", 0.8977, 0.1161, 0.9079], ["O", 0.5552, 0.1806, 0.6966], ["O", 0.6703, 0.7356, 0.6649], ["O", 0.0266, 0.7005, 0.954], ["O", 0.1132, 0.5745, 0.4537], ["O", 0.2058, 0.2467, 0.4774], ["O", 0.3995, 0.1972, 0.8654], ["Al", 0.2624, 0.7406, 0.78], ["Er", 0.2392, 0.4266, 0.5119], ["O", 0.1472, 0.2966, 0.6418], ["O", 0.8694, 0.882, 0.4552], ["O", 0.6162, 0.6683, 0.8573], ["Al", 0.7482, 0.7591, 0.8508], ["O", 0.1665, 0.0634, 0.6002], ["O", 0.3812, 0.8779, 0.9899], ["O", 0.1198, 0.088, 0.694], ["O", 0.8868, 0.2146, 0.7539], ["Al", 0.2295, 0.4271, 0.762], ["Er", 0.361, 0.8947, 0.917], ["Al", 0.5965, 0.6399, 0.5092], ["O", 0.716, 0.1836, 0.6115], ["O", 0.4335, 0.0383, 0.7963], ["O", 0.2259, 0.5353, 0.9528], ["O", 0.5403, 0.5423, 0.7917], ["Al", 0.8794, 0.9701, 0.8829], ["Er", 0.9244, 0.4823, 0.7027], ["O", 0.9085, 0.3998, 0.4492], ["Er", 0.6448, 0.3186, 0.6608], ["Al", 0.1844, 0.0225, 0.7408], ["Al", 0.5404, 0.3999, 0.5548], ["Al", 0.8723, 0.2185, 0.6228], ["Al", 0.5293, 0.2482, 0.8935], ["O", 0.7184, 0.7296, 0.485], ["O", 0.7604, 0.8995, 0.5997], ["O", 0.7645, 0.4369, 0.7536], ["Al", 0.3957, 0.4997, 0.6085], ["O", 0.8728, 0.6978, 0.5685], ["O", 0.5207, 0.5543, 0.4717], ["O", 0.3183, 0.3536, 0.7187], ["O", 0.238, 0.0162, 0.9547], ["O", 0.9501, 0.6473, 0.7454], ["O", 0.6836, 0.5258, 0.9561], ["Al", 0.1514, 0.8487, 0.8617], ["O", 0.3765, 0.5218, 0.8695], ["O", 0.3756, 0.3852, 0.9869], ["O", 0.4209, 0.897, 0.4555], ["O", 0.6731, 0.8467, 0.8096], ["O", 0.1076, 0.4406, 0.7163], ["O", 0.2205, 0.2672, 0.5577], ["Al", 0.6608, 0.8221, 0.7118], ["Al", 0.6143, 0.5893, 0.6541], ["Al", 0.6753, 0.0344, 0.5946], ["O", 0.8729, 0.3817, 0.9827], ["O", 0.6535, 0.5157, 0.5435], ["O", 0.9619, 0.5772, 0.6414], ["Al", 0.1064, 0.3437, 0.5892], ["O", 0.1528, 0.1985, 0.8605], ["O", 0.7703, 0.8543, 0.8955], ["Er", 0.8274, 0.8716, 0.534], ["O", 0.5306, 0.9407, 0.8872], ["O", 0.524, 0.0043, 0.618], ["O", 0.8852, 0.7152, 0.8287], ["O", 0.6843, 0.0339, 0.5383], ["Er", 0.85, 0.5063, 0.5786], ["O", 0.3532, 0.0566, 0.7195], ["O", 0.2846, 0.7613, 0.5942], ["O", 0.6246, 0.2198, 0.7867], ["O", 0.3538, 0.1437, 0.6436], ["O", 0.3918, 0.4775, 0.5516], ["O", 0.0601, 0.0304, 0.4687], ["O", 0.2293, 0.5869, 0.7739], ["Er", 0.2208, 0.393, 0.8619], ["Er", 0.1482, 0.0806, 0.5235], ["Er", 0.0354, 0.5854, 0.8093], ["O", 0.8039, 0.901, 0.7145], ["Er", 0.1302, 0.6567, 0.6076], ["O", 0.8285, 0.0435, 0.8353], ["Al", 0.372, 0.8451, 0.504], ["O", 0.755, 0.2522, 0.4863], ["O", 0.856, 0.2958, 0.8314], ["O", 0.2249, 0.7579, 0.901], ["Al", 0.5666, 0.7117, 0.8007], ["Er", 0.9065, 0.8248, 0.77], ["O", 0.6855, 0.9986, 0.9615], ["O", 0.4971, 0.7597, 0.5311], ["Er", 0.5453, 0.5606, 0.9099], ["O", 0.6529, 0.6969, 0.7489], ["Al", 0.0312, 0.975, 0.6047], ["Al", 0.6378, 0.157, 0.5053], ["Er", 0.4384, 0.2179, 0.7545], ["Er", 0.6103, 0.0357, 0.8289], ["Er", 0.0271, 0.1923, 0.8022], ["Al", 0.194, 0.14, 0.6487], ["O", 0.9371, 0.0763, 0.635], ["O", 0.0685, 0.2482, 0.9588], ["O", 0.0967, 0.5448, 0.8751], ["O", 0.3631, 0.3884, 0.4483], ["Al", 0.2989, 0.1061, 0.8341], ["O", 0.2615, 0.9688, 0.8617], ["Er", 0.0975, 0.1054, 0.9165], ["Er", 0.3883, 0.1392, 0.577], ["O", 0.2559, 0.7392, 0.4871]]}, "definitions": "The barrier for holes is the channel's valence edge less the insulator's, and that for electrons is the insulator's conduction edge less the channel's. By our own rule, the glass's valence edge passes over one filled level for every 20 anions, which in oxides usually puts it 0.2 to 0.7 eV under the highest, and with nitrogen can put it further. Its conduction edge passes over up to as many empty levels that are spread over fewer than ten atoms.", "run_times": ["r²SCAN and HSE06 on the channel's crystal in our DFT code (8 atoms): 26 s on 16 vCPUs (Intel Xeon).", "melt, quench and vibrations of the glass with PET-MAD, 6 runs (110 atoms): 2,093 to 2,158 s each on 4 vCPUs (AMD EPYC).", "r²SCAN relaxation of the glass in our DFT code, 6 runs (110 atoms): 193 to 524 s each on 16 vCPUs (AMD EPYC, Intel Xeon).", "levels of the glass in our DFT code, once with HSE06 and twice with dielectric-dependent PBE0, 6 runs (110 atoms): 209 to 415 s each on 16 vCPUs (AMD EPYC, Intel Xeon).", "melt and quench of the insulator on the channel with PET-MAD, 10 runs (229 atoms): 560 to 1,399 s each on 16 vCPUs (AMD EPYC, Intel Xeon).", "r²SCAN relaxation of the stack in our DFT code, 10 runs (229 atoms): 101 to 388 s each on 16 vCPUs (AMD EPYC, Intel Xeon)."]}